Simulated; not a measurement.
{"formula": "CrIrF6", "space_group": "R-3", "property": "band gap", "method": {"name": "HSE06, without phonons or spin–orbit coupling, but for the values that name the coupling", "program": "dft", "known_error": "In our tests on 44 magnetic insulators of 3d metals, HSE06 missed the measured gap, mostly an edge of absorption, by 0.7 eV on average, and was usually too wide."}, "notes": ["The least direct gap is taken within one spin.", "Excitations within a partly filled d shell can absorb light far below this gap.", "That is with the moments along c, and is only an estimate, since a magnet's band edges may be other states in the two methods.", "Coordinates of k are in the reciprocal axes of the conventional cell.", "The remaining notes are on the crystal's structure and ground state.", "r²SCAN+U can choose the wrong magnetic order, or give one to a crystal that really has none."], "structure": {"cell": {"a": 4.917, "c": 13.553}, "sites": [["Cr", "3a", 0, 0, 0], ["Ir", "3b", 0, 0, 0.5], ["F", "18f", -0.0194, 0.3232, 0.4148]], "relaxed_in": "r²SCAN+U (U = 1 eV on Cr)", "starting_structure": "a calculated one from the Open Quantum Materials Database"}, "values": {"band_gap_eV": 3.5, "gap_type": "indirect", "valence_top_at": "Γ", "conduction_bottom_at": "zone-boundary point k = (0, 0.5, 1)", "least_direct_gap_eV": 3.56, "least_direct_gap_at": "zone-boundary point k = (0, 0.5, 1)", "band_gap_with_spin_orbit_eV": 3.25, "sizes_of_the_largest_moments_within_atomic_spheres_μB": {"Cr": 2.44}}, "ground_state": {"method": "r²SCAN+U", "program": "dft", "energy_above_hull_meV_per_atom": 10, "band_gap_eV": 1.95, "band_gap_with_spin_orbit_eV": 1.7, "magnetic_order": "ferromagnetic"}, "notes_on_the_results": {"notes": ["Both edges belong to the majority spin.", "The gap with spin–orbit coupling is HSE06's, less the 0.25 eV that the coupling takes from the gap in r²SCAN+U on this structure."]}, "run_times": {"this_property": ["HSE06 single point with band energies (8 atoms, 81 k-points, bands at 5 k-points, spin-polarised): 19 s on 16 vCPUs (AMD EPYC)."]}}